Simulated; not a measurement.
{"formula": "CaAg4Zn", "space_group": "Pmma", "property": "plasma frequency and Fermi velocity", "method": {"name": "r²SCAN", "program": "The DFT code and BoltzTraP2 26.3.1", "known_error": "In our tests on 28 metals, its plasma frequencies missed the measured ones by 13% in the median and were mostly too high, most of all in the magnets Fe and FeSn, at 1.7 and 2.6 times the measured."}, "notes": ["BoltzTraP2 interpolated the bands from 1008 irreducible k-points. The sums over the Fermi surface are at 300 K, without spin–orbit coupling. The plasma frequency is Drude's, unscreened. All electrons are taken to have one mean free path λ, which isn't calculated. Correlations that make electrons heavier are left out."], "structure": {"cell": {"a": 7.994, "b": 4.051, "c": 7.276}, "sites": [["Ca", "2e", 0.25, 0, 0.3817], ["Ag", "2a", 0, 0, 0], ["Ag", "2f", 0.25, 0.5, 0.0495], ["Ag", "4j", 0.0521, 0.5, 0.6912], ["Zn", "2e", 0.25, 0, 0.7841]], "relaxed_in": "r²SCAN", "starting_structure": "a calculated one from the Alexandria database"}, "values": {"plasma_frequency_eV": 5.13, "rms_fermi_velocity_1e5_m_per_s": 7.5, "resistivity_times_mean_free_path_1e-16_ohm_m2": 15.0, "lowest_plasma_frequency_eV": 4.04, "highest_plasma_frequency_eV": 5.77, "resistivity_times_mean_free_path_along_best_axis_1e-16_ohm_m2": 12.8, "resistivity_times_mean_free_path_along_worst_axis_1e-16_ohm_m2": 22.1}, "ground_state": {"method": "r²SCAN", "program": "dft", "energy_above_hull_meV_per_atom": 68, "magnetic_order": "none"}, "notes_on_the_results": {"notes": ["The plasma frequency is 5.77 eV along a, 5.43 along b and 4.04 along c, with a root mean square of 5.13. On their own k-mesh, these sums have 0.35 states per eV and atom at the Fermi level.", "The resistivity times λ is 12.8 × 10⁻¹⁶ Ω m² along a, 13.1 along b and 22.1 along c, with a harmonic mean of 15.0."]}, "run_times": {"this_property": ["r²SCAN single point with band energies, 8 runs (12 atoms, 192 k-points): from 13 s (bands at 69 k-points) to 43 s (bands at 504 k-points) on 16 vCPUs (Intel Xeon), summing to 4.1 min.", "BoltzTraP2, band interpolation and Boltzmann transport, 4 runs (12 atoms): from 7 s (8 bands, 69 irreducible k-points) to 17 s (9 bands, 1,008 irreducible k-points) on 4 vCPUs (AMD EPYC), summing to 44 s.", "Together these used 69 vCPU-minutes."]}}